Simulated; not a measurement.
{"formula": "HfZr2Fe4As4", "space_group": "Pm", "property": "orbital make-up of the electronic states", "method": {"name": "r²SCAN, with Löwdin's projections of the states", "program": "our DFT code", "known_error": "In our tests on 61 crystals, our DFT code and VASP agreed within 0.05 eV on a centre and 1 point on a share nine times in ten, but another choice of orbitals often changes a share by 10 to 60% of itself, and typically moves a centre by 0.1 eV, or by 0.3 for an early metal's d and 0.7 for a metal's p."}, "notes": ["Our DFT code projects the states on free atoms' orbitals, made orthogonal by Löwdin's method, and our own script averages over energy, so counts and shares are approximate.", "A shell's centre is the mean energy of the middle 80% of its filled states, over all its element's atoms, and its marks are the means around their 10% and 90% points. Its count includes its share of the bonds, so a formally empty shell has one too.", "Energies are from the Fermi level, and states are counted down to −12 eV, or −17 for Hf 5d, Zr 4d, As 4s and As 4p. A shell may have gaps between its marks, so its centre is a mean and needn't be a level. Weight in a distant band can pull a mark far out, and the centre too.", "Densities of states are of both spins, and are converged to about 5%, except beside narrow peaks and in dips. Those at the Fermi level are averaged over about 0.1 eV, so beside a steep edge they take in its tail.", "The rest of the states lies in shells that aren't named, such as most elements' outer s, or in no orbital, as between the atoms. Most metals' empty p shells aren't projected on, so their neighbours' counts and shares take in part of that weight.", "These states are calculated without spin–orbit coupling, which would split Hf 5d.", "The remaining notes are on the crystal's structure and ground state.", "r²SCAN puts the magnetic metals Cr, Fe and Co too low in energy beside many of their compounds, so one that has been made can seem unstable, most of all where that element is among its competing phases.", "r²SCAN can give a metal moments that are too large, or that the real one lacks, and can choose the wrong order."], "values": {"filled_shells": {"Hf 5d": {"electrons_per_atom": 3.3, "centre_eV": -3.17, "lower_mark_eV": null, "upper_mark_eV": -0.8}, "Zr 4d": {"electrons_per_atom": 3.2, "centre_eV": -2.78, "lower_mark_eV": -7.4, "upper_mark_eV": -0.6}, "Fe 3d": {"electrons_per_atom": 6.7, "centre_eV": -2.78, "lower_mark_eV": -4.8, "upper_mark_eV": -0.9}, "As 4s": {"electrons_per_atom": 1.5, "centre_eV": -12.16, "lower_mark_eV": -13.0, "upper_mark_eV": -8.7}, "As 4p": {"electrons_per_atom": 3.8, "centre_eV": -4.29, "lower_mark_eV": -6.3, "upper_mark_eV": -1.7}}, "states_at_the_fermi_level_per_eV_per_atom": 0.28, "mean_states_per_eV_per_atom_in_ranges_from_the_fermi_level": {"−1.5 to 0 eV": 0.59, "−0.3 to 0 eV": 0.36, "0 to 0.3 eV": 0.45, "0 to 1.5 eV": 0.71}, "shares_at_the_fermi_level_percent": {"Fe 3d": 50, "Zr 4d": 23, "Hf 5d": 10, "As 4p": 9, "As 4s": 1, "the rest": 6}, "states_at_the_fermi_level_per_eV_per_atom_of_its_element": {"Hf 5d": 0.32, "Zr 4d": 0.36, "Fe 3d": 0.39, "As 4s": 0.007, "As 4p": 0.07}}, "structure": {"cell": {"a": 6.518, "b": 3.711, "c": 7.62, "beta": 89.78}, "sites": [["Hf", "1a", 0, 0, 0], ["Zr", "1a", 0.4914, 0, 0.843], ["Zr", "1b", 0.5865, 0.5, 0.4952], ["Fe", "1a", 0.4396, 0, 0.2279], ["Fe", "1a", 0.9191, 0, 0.6187], ["Fe", "1b", 0.1767, 0.5, 0.7201], ["Fe", "1b", 0.6712, 0.5, 0.1244], ["As", "1a", 0.2767, 0, 0.5204], ["As", "1a", 0.8181, 0, 0.3074], ["As", "1b", 0.2906, 0.5, 0.0545], ["As", "1b", 0.7988, 0.5, 0.8105]], "relaxed_in": "r²SCAN", "starting_structure": "a calculated one from the Open Quantum Materials Database"}, "ground_state": {"method": "r²SCAN", "program": "our DFT code", "energy_above_hull_meV_per_atom": 95, "magnetic_order": "antiferromagnetic"}, "notes_on_the_results": {"notes": ["Part of Hf 5d lies far down, among the s bands, which pull its lower mark down to −8.6 eV, so that isn't given as a value.", "Within 1.5 eV of the Fermi level the density of states, per eV and atom and averaged over about 0.1 eV, is highest (1.06) at +1.00 eV. Within 1.5 eV of the Fermi level it is lowest (0.28) at +0.05 eV."]}, "run_times": {"this_property": ["Our DFT code, r²SCAN single point with density of states (22 atoms, 180 k-points, 900-point k-mesh for the density of states, spin-polarised): 10 min on 16 vCPUs (Intel Xeon)."]}}